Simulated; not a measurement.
{"formula": "Sr6Zn2Sn", "space_group": "Immm", "property": "orbital make-up of the electronic states", "method": {"name": "r²SCAN, with Löwdin's projections of the states", "program": "our DFT code", "known_error": "In our tests on 61 crystals, our DFT code and VASP agreed within 0.05 eV on a centre and 1 point on a share nine times in ten, but another choice of orbitals often changes a share by 10 to 60% of itself, and typically moves a centre by 0.1 eV, or by 0.3 for an early metal's d and 0.7 for a metal's p."}, "notes": ["Our DFT code projects the states on free atoms' orbitals, made orthogonal by Löwdin's method, and our own script averages over energy, so counts and shares are approximate.", "The values leave out spin–orbit coupling.", "The remaining notes are on the crystal's structure and ground state.", "r²SCAN can give a metal moments that are too large, or that the real one lacks, and can choose the wrong order."], "caution": "The crystal's structure or ground state is in some doubt; see the notes after the results.", "values": {"filled_shells": null, "shares_at_the_fermi_level_percent": null}, "structure": {"cell": {"a": 10.653, "b": 11.209, "c": 11.448}, "sites": [["Sr", "8l", 0, 0.3102, 0.2483], ["Sr", "8m", 0.1925, 0, 0.1663], ["Sr", "8n", 0.2734, 0.3232, 0], ["Zn", "4g", 0, 0.1656, 0], ["Zn", "4i", 0, 0, 0.3908], ["Sn", "2b", 0, 0.5, 0.5], ["Sn", "2d", 0.5, 0, 0.5]], "relaxed_in": "r²SCAN", "starting_structure": "a calculated one from the Alexandria database"}, "ground_state": {"method": "r²SCAN", "program": "our DFT code", "energy_above_hull_meV_per_atom": 45, "magnetic_order": "antiferromagnetic"}, "notes_on_the_results": {"notes": ["A run for this analysis departs from the ground state's: a moment differs by 0.18 μB. So one of the two isn't converged, or they are in different states. For that reason its figures, which follow, don't count as the crystal's values. Filled states per atom, of the shells that this analysis covers, with their centre, and in brackets their mean energies around the 10% and the 90% mark: Zn 3d, 10.0 electrons at −7.27 eV (−7.48 to −7.08); Sn 5s, 1.8 electrons at −6.76 eV (−7.08 to −4.63); Sn 5p, 4.4 electrons at −1.32 eV (−2.25 to −0.50). Energies are from the Fermi level, and states are counted down to −17 eV. A shell may have gaps between its marks, and a little weight in a distant band can pull either one far out.", "A run for this analysis departs from the ground state's: a moment differs by 0.18 μB. So one of the two isn't converged, or they are in different states. For that reason its figures, which follow, don't count as the crystal's values. States at the Fermi level, per eV and per atom of each element: Sr 4d 0.548, Zn 3d 0.004, Sn 5s 0.019 and Sn 5p 0.245. So the states there are 64% Sr 4d, 5% Sn 5p and 30% in other orbitals. The d shell of Sr is wide enough to take in part of its neighbours' states, so its share can be too high. All the states, of both spins, per eV and atom: 0.566 at the Fermi level. Below it they average 0.738 over 0.3 eV and 0.670 over 1.5 eV, and above it 0.632 and 0.799. Within 1.5 eV of the Fermi level, and averaged over about 0.1 eV, that density is highest (1.20) at +0.50 eV, and stays above half of that from +0.18 to +0.83 eV. It is lowest (0.31) at −1.35 eV.", "The remaining notes are on the crystal's structure and ground state.", "In its magnetic order, a distortion shifts atoms by up to 0.02 Å, which is averaged out in the structure that is given."]}, "run_times": {"this_property": ["Our DFT code, r²SCAN single point with density of states, 8 runs (36 atoms, 320-point k-mesh for the density of states, spin-polarised): from 17 min (48 k-points) to 2.3 h (144 k-points) on 16 vCPUs, summing to 7.6 h.", "Of these, the runs added for the analysis of the shells (methods run: r²SCAN) used 63 vCPU-hours.", "Of these, the runs added for the analysis of the Fermi level (methods run: r²SCAN) used 59 vCPU-hours.", "A calculation may also rest on runs that weren't added for it."]}}